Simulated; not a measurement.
{"formula": "Pb6B10O21", "space_group": "P-1", "property": "point defect", "of": {"defect": "B vacancy", "site_is_one_of": [["B", "2i", 0.1674, 0.5344, 0.2979], ["B", "2i", 0.2179, 0.869, 0.9451], ["B", "2i", 0.2768, 0.8255, 0.2415], ["B", "2i", 0.4444, 0.5672, 0.796], ["B", "2i", 0.4727, 0.3291, 0.4272]]}, "method": {"name": "HSE06 supercell at one k-point, with the atoms held where r²SCAN left them after a search in PBEsol, and corrected for its size", "program": "VASP 6.6.1, with our DFT code for the band gap and the permittivities, and pydefect 0.10.1 for the correction", "known_error": "This sort of defect wasn't checked systematically, but donors' levels deeper than 0.1 eV were 0.3 eV from measured ones on average, and anion vacancies' 0.5 eV; it binds localised holes less deeply than our study in r²SCAN, by up to 2 eV in the widest gaps."}, "notes": ["Each charge's spin was chosen at a k-point that splits degenerate levels, and in PBEsol unless another came close there, so a higher one may be the true one. Only the nearest neighbours are listed, so longer bonds may be left out.", "The remaining notes are on the crystal's structure and ground state.", "The gap in r²SCAN is typically 20 to 30% too narrow, by our tests.", "With spin–orbit coupling a gap in r²SCAN is usually too narrow, so it needn't be nearer the real one than the gap without."], "caution": "Some of these results are doubtful; see the notes after them.", "values": {"host_band_gap_eV": 4.36, "stable_charges": [1, 0, -1, -3], "further_charges_may_be_stable": true, "transition_levels": [{"charges": "+1/0", "above_valence_band_eV": 1.38, "below_conduction_band_eV": 2.98}, {"charges": "0/-1", "above_valence_band_eV": 1.6, "below_conduction_band_eV": 2.76}, {"charges": "-1/-3", "above_valence_band_eV": 1.71, "below_conduction_band_eV": 2.65}]}, "structure": {"cell": {"a": 6.848, "b": 7.007, "c": 11.185, "alpha": 82.92, "beta": 78.3, "gamma": 61.16}, "sites": [["Pb", "2i", 0.0344, 0.7608, 0.5898], ["Pb", "2i", 0.241, 0.2638, 0.064], ["Pb", "2i", 0.3438, 0.1433, 0.6986], ["B", "2i", 0.1674, 0.5344, 0.2979], ["B", "2i", 0.2179, 0.869, 0.9451], ["B", "2i", 0.2768, 0.8255, 0.2415], ["B", "2i", 0.4444, 0.5672, 0.796], ["B", "2i", 0.4727, 0.3291, 0.4272], ["O", "1a", 0, 0, 0], ["O", "2i", 0.0312, 0.4816, 0.7112], ["O", "2i", 0.1135, 0.7674, 0.2938], ["O", "2i", 0.2328, 0.0375, 0.2379], ["O", "2i", 0.2455, 0.4286, 0.4179], ["O", "2i", 0.2604, 0.6828, 0.8919], ["O", "2i", 0.3519, 0.4227, 0.2002], ["O", "2i", 0.3717, 0.6641, 0.6739], ["O", "2i", 0.3737, 0.9359, 0.9455], ["O", "2i", 0.4475, 0.7778, 0.471], ["O", "2i", 0.4989, 0.6697, 0.2001]], "relaxed_in": "r²SCAN", "starting_structure": "a measured one from the Crystallography Open Database"}, "ground_state": {"method": "r²SCAN", "program": "our DFT code", "energy_above_hull_meV_per_atom": 1, "magnetic_order": "none"}, "notes_on_the_results": {"notes": ["Charges from +1 to −3 were calculated, in a supercell of 111 atoms whose images lie 11.9 Å apart. There, at one mean-value k-point, away from Γ, VASP relaxed 37 defect structures with PBEsol, and then, with r²SCAN, the best at each charge that the defect held. A relaxation stops, often at its first step in the second functional, once it is predicted to gain under 4 meV more in the first or 8 meV in the second, and that gain is counted. One that runs out of steps may have up to 50 meV left. The size correction (after Kumagai and Oba) uses a static permittivity taken as 10.6 to 19.3 by axis. In our DFT code's perturbation theory with r²SCAN a polar vibration is too near zero in frequency to fix the permittivity, and that vibration is taken as real and very soft. Of the five sites that B has, only three were calculated.", "VASP then ran HSE06 on six of the defect's structures and on the perfect cell, with the atoms held. Those are the states that were stable in r²SCAN or might become so, and the hybrid hasn't tested any other charge. The valence-band top is the perfect cell's highest level, moved by r²SCAN's step from its k-point to the true top, and the gap of 4.4 eV is HSE06's by our DFT code. These values leave out spin–orbit coupling, which narrows the ground state's gap by 0.22 eV.", "As the Fermi level rises through the gap, the defect's charge goes from +1 to 0, then −1, then −3. (+1/0) lies 1.38 eV above the valence-band top and 2.98 eV below the conduction-band bottom. (0/−1) lies 1.60 eV above the valence-band top and 2.76 eV below the conduction-band bottom. (−1/−3) lies 1.71 eV above the valence-band top and 2.65 eV below the conduction-band bottom. It takes more than one electron at once, but there the charge −2 lies 0.08 eV higher, so near that a negative U isn't shown.", "Counting from the valence-band top, the study from r²SCAN's energies, in the same gap, has (+1/0) at 1.42 eV; (0/−2) unsettled at 1.45 eV; (−2/−3) at 1.91 eV. That study's energy at a charge of −2 isn't plain r²SCAN's, whose self-interaction tends to spread a carrier. The trapped hole's energy is taken from its orbital, as calculated in the same structure without that carrier.", "At a charge of −3, its 3 nearest O (at first 1.36 to 1.40 Å away) move by 0.2 to 0.6 Å outwards. At a charge of −1, its 3 nearest O (at first 1.36 to 1.40 Å away) move by up to 0.7 Å outwards and 0.4 Å inwards, and two O have formed a bond of 1.50 Å. At a charge of 0, with one unpaired electron and 92% of the atoms' spin on two O, one O atom nearby moves 1.1 Å, and then has 1 O at 1.34 Å, while one other O atom moves 0.7 Å away from the site. At a charge of +1, with two unpaired electrons and 95% of the atoms' spin on two O, its 3 nearest O (at first 1.36 to 1.40 Å away) move by up to 0.5 Å outwards and 0.3 Å inwards, and two O have formed a bond of 1.23 Å.", "At a charge of +1, HSE06 leaves a force of 1.6 eV/Å, net of any in the perfect cell, on an atom, so that state might gain up to some tenths of an eV by relaxing. With self-interaction taken out, the study in r²SCAN traps a hole 1.91 eV from the valence-band top, at a charge of −2. Methods can differ by half an eV or more on such a carrier, even on one structure.", "It didn't settle on every site, so a lower one may have been missed. At a charge of −1 or above, the vacancy's holes can bond the anions around it in many ways. So further starting structures brought those anions together, or moved one towards the empty site. The most promising new structures, if any, were also relaxed in r²SCAN, and count where it finds them clearly lower. A still lower one isn't ruled out.", "The charge 0 is stable by only 0.11 eV, which is within this method's error, so it may not be stable at all. In such a compound of Pb, HSE06's gap may be too wide as well as too narrow, and the levels' depths err with it."]}, "run_times": {"this_property": ["Our DFT code, r²SCAN single point (37 atoms, 24 k-points): 6 s on 16 vCPUs (AMD EPYC).", "Our DFT code, HSE06 single point with band energies (37 atoms, 18 k-points, bands at 3 k-points): 3.5 min on 16 vCPUs (AMD EPYC).", "Our DFT code, r²SCAN single point with band energies (37 atoms, 48 k-points, bands at 4 k-points): 16 s on 16 vCPUs (AMD EPYC).", "Our DFT code, r²SCAN DFPT Γ-point phonons, permittivity and Born charges with their ground state (37 atoms, 24 k-points, further k-points of its own for the field's response): 2.1 min on 16 vCPUs (Intel Xeon).", "pydefect, finite-size charge corrections, 50 runs: 1 to 8 s each on 4 vCPUs, summing to 2.2 min.", "Its runs, timed or not, include those on the perfect crystal, and the semilocal search for the defect's structures."]}}